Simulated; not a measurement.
{"formula": "C4H4N4Cl2", "space_group": "P2_1/c", "property": "effective masses", "method": {"name": "r²SCAN+rVV10 without spin–orbit coupling or phonons, as the bare bands' conductivity masses, averaged over each edge's carriers at 300 K", "program": "The DFT code and BoltzTraP2 26.3.1"}, "notes": ["A carrier's mass is the harmonic mean over directions.", "The distance to the next band is the least at one k-point, among the states within 0.1 eV of the edge.", "Values are capped at 50 mₑ. A heavier mass is only rough, and the interpolation's noise can make it far too light.", "Coordinates of k are in the reciprocal axes of the conventional cell.", "The remaining notes are on the crystal's structure and ground state.", "In a crystal of molecules, the gap in r²SCAN+rVV10 was typically 35 to 45% narrower than by G₀W₀ in our tests."], "caution": "Some of these results are doubtful; see the notes after them.", "values": {"electron_mass_mₑ": 2.9, "electron_masses_by_direction_mₑ": {"normal to the ab plane": 1.3, "along a": 4.0, "along b": "over 50"}, "electron_density_of_states_mass_mₑ": 5.4, "effective_density_of_conduction_states_at_300_K_per_cm3": 3.1e+20, "conduction_bottom_at": "zone-boundary point k = (0.5, 0, −0.5)", "distance_to_the_next_conduction_band_eV": 0.0, "hole_mass_mₑ": 6.6, "hole_masses_by_direction_mₑ": {"at 8° from a": 2.8, "at 8° from the normal to the ab plane": 14, "along b": 46}, "hole_density_of_states_mass_mₑ": 9.7, "effective_density_of_valence_states_at_300_K_per_cm3": 7.6e+20, "valence_top_at": "zone-boundary point k = (0, 0.5, 0.5)", "distance_to_the_next_valence_band_eV": 0.0}, "structure": {"cell": {"a": 3.617, "b": 14.491, "c": 6.559, "beta": 112.58}, "sites": [["C", "4e", 0.0898, 0.0563, 0.1814], ["C", "4e", 0.1743, 0.5812, 0.5321], ["H", "4e", -0.0086, 0.1618, 0.358], ["H", "4e", 0.3485, 0.0831, 0.5091], ["N", "4e", 0.1922, 0.1131, 0.36], ["N", "4e", 0.2605, 0.5273, 0.705], ["Cl", "4e", 0.3973, 0.6894, 0.5739]], "relaxed_in": "r²SCAN+rVV10", "starting_structure": "a measured one from the Crystallography Open Database"}, "ground_state": {"method": "r²SCAN+rVV10", "program": "dft", "energy_above_hull_meV_per_atom": 189, "magnetic_order": "none"}, "notes_on_the_results": {"notes": ["Electrons, whose edge lies at the zone-boundary point k = (0.5, 0, −0.5): 1.26 mₑ normal to the ab plane, 3.98 along a and 250 along b, with a harmonic mean of 2.87. Their density-of-states mass, with all bands and valleys, is 5.39 mₑ. Two bands meet at the edge, to within 5 meV.", "Two bands meet at the valence top, to within 5 meV.", "The remaining notes are on the crystal's structure and ground state.", "Its volume ends 5% smaller than in the measured structure from which it began. The calculation leaves out thermal and zero-point expansion."], "on_the_method": {"known_error": "We have no test on crystals of molecules or on bands as narrow as its holes', whose masses depend strongly on the functional, and whose real carriers often hop as small polarons."}}, "run_times": {"this_property": ["r²SCAN+rVV10 single point with band energies, 5 runs (28 atoms, 30 k-points): from 10 s (bands at 69 k-points) to 20 s (bands at 284 k-points) on 16 vCPUs (AMD EPYC), summing to 79 s.", "r²SCAN+rVV10 single point with band energies (28 atoms, 30 k-points, bands at 1 k-point): 12 s on 4 vCPUs (Intel Xeon).", "BoltzTraP2, band interpolation and Boltzmann transport (28 atoms, 4 bands, 513 irreducible k-points): 4 s on 4 vCPUs (AMD EPYC).", "Together these used 22 vCPU-minutes."]}}